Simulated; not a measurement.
{"material": "amorphous Si₁O₀.₈N₀.₈ on InAs", "family": "amorphous insulators on silicon, germanium and other cubic channels", "design": {"channel": "InAs", "host": "Si", "guest": null, "share": 0.4, "nitrogen": 0.5}, "what": "one periodic stack of amorphous Si₁O₀.₈N₀.₈ and InAs(001), with two interfaces", "formula": "In48As40N62O63Si72", "method": "A stack is periodic, with two abrupt interfaces on InAs(001), and has no native oxide, interlayer, hydrogen or fixed charge. Both of the channel's faces end in In. The insulator has just enough extra anions to take the electrons of the faces' cut bonds. The insulator was melted and quenched between the faces by the learned potential PET-MAD, with every mass set to 25 u, under restraints that keep the channel whole, its back bonds free of anions, the anions apart and the film unpolarised. Then r²SCAN relaxed it for up to about eight steps at one k-point, with the channel's inner planes held, and lined up the two sides by the potentials at their atoms. The insulator's edges are medians over 5 cells of the glass alone, which PET-MAD quenched and r²SCAN relaxed. They are from PBE0 with 1/ε∞ of exact exchange, in one snapshot of PET-MAD's zero-point and 300 K vibrations. The channel's edges are HSE06's at r²SCAN's lattice, with the valence edge raised as spin–orbit coupling raises r²SCAN's. The code is our DFT code, but for the channel's lattice and spin–orbit shift and the glass's ε∞, which are VASP's.", "check_against_measurements": {"summary": "This method failed its check, against internal photoemission from one group on 12 channels and photoemission from seven groups on silicon. Between channels, a change in the insulator's conduction edge over the channel's valence edge was 0.68 eV off (root mean square), where 0.5 was allowed and predicting no change gives 0.70. A change of insulator was 0.69 eV off for electrons, against 0.64, and 0.87 for holes, against 0.92. Without silica, both were about twice as far off as predicting no change. Against internal photoemission, the conduction edges of insulators other than silica lay 0.5 eV too low on silicon, on average, and 0.5 eV too high on germanium. Barriers for holes were 0.7 eV too high on average, and Al₂O₃'s and HfO₂'s on silicon 0.9 to 2.3 eV too high. Nine of the alloy channels weren't compared, SiGe among them. The channel's gap, which the barrier for electrons subtracts, is unchecked, as are the density, the permittivity and the bonds.", "properties": {}}, "caveats": ["The potential feels no long-range field, and it sets where the ions near the interface end up, and so the interface's dipole. Melting eight pairs again in r²SCAN moved their mean barriers by up to 0.7 eV, and the standard errors leave that out.", "A stack has a gap if r²SCAN gives it over 0.3 eV at its one k-point. The others are averaged in, and the mean is unsound if they are the majority.", "By our own rule, a cell is partly crystallised if its cations' strongest Bragg peak is over half a perfect crystal's. Glassy ones have 0.15 to 0.4 of it, and some lie between.", "The hybrid's gaps of these glasses can miss those of real films by about 2 eV either way. Silica's is 9.9 eV against a measured 8.9 (Afanas'ev and Stesmans, 2000)."], "this_stack": {"electron_barrier_ev": 4.051, "hole_barrier_ev": 2.14, "r2scan_gap_at_one_k_point_ev": 0.157}, "mean_of_all_stacks": {"electron_barrier_ev": 4.072, "hole_barrier_ev": 2.12, "percent_with_a_gap": 50.0}, "partly_crystallised": false, "strongest_bragg_peak_of_the_cations": 0.165, "mean_atom_of_the_channel_faces": {"bonds_to_insulator_anions": 1.75, "bonds_to_insulator_cations": 0.062, "bonds_along_the_face": 0.125, "share_with_under_four_bonds": 0.188}, "largest_force_left_ev_angstrom": 0.312, "quench_ps": 13.8, "structure_from_learned_potential": {"lattice_angstrom": [[12.219, 0.0, 0.0], [0.0, 12.219, 0.0], [0.0, 0.0, 33.435]], "sites_fractional": [["In", 0.9992, 0.0064, 0.4457], ["In", 0.2021, 0.24, 0.4575], ["In", 0.9951, 0.5163, 0.4375], ["In", 0.3025, 0.784, 0.4579], ["In", 0.4593, 0.0239, 0.4718], ["In", 0.8113, 0.2696, 0.466], ["In", 0.5169, 0.5085, 0.4368], ["In", 0.749, 0.7714, 0.4476], ["As", 0.134, 0.3859, 0.4068], ["As", 0.3572, 0.1331, 0.4157], ["As", 0.1402, 0.8732, 0.4143], ["As", 0.3844, 0.6453, 0.4045], ["As", 0.6452, 0.3536, 0.4142], ["As", 0.8722, 0.1372, 0.4075], ["As", 0.6067, 0.9038, 0.4168], ["As", 0.8666, 0.6451, 0.4028], ["In", 0.0047, 0.2562, 0.3625], ["In", 0.2523, 0.0019, 0.3649], ["In", 0.0126, 0.762, 0.3629], ["In", 0.2632, 0.5132, 0.3622], ["In", 0.5003, 0.2471, 0.367], ["In", 0.744, 0.9999, 0.3654], ["In", 0.5144, 0.7667, 0.3631], ["In", 0.7438, 0.4922, 0.3639], ["As", 0.125, 0.125, 0.3198], ["As", 0.375, 0.375, 0.3198], ["As", 0.125, 0.625, 0.3198], ["As", 0.375, 0.875, 0.3198], ["As", 0.625, 0.125, 0.3198], ["As", 0.875, 0.375, 0.3198], ["As", 0.625, 0.625, 0.3198], ["As", 0.875, 0.875, 0.3198], ["In", 0.0, 0.0, 0.2741], ["In", 0.25, 0.25, 0.2741], ["In", 0.0, 0.5, 0.2741], ["In", 0.25, 0.75, 0.2741], ["In", 0.5, 0.0, 0.2741], ["In", 0.75, 0.25, 0.2741], ["In", 0.5, 0.5, 0.2741], ["In", 0.75, 0.75, 0.2741], ["As", 0.125, 0.375, 0.2284], ["As", 0.375, 0.125, 0.2284], ["As", 0.125, 0.875, 0.2284], ["As", 0.375, 0.625, 0.2284], ["As", 0.625, 0.375, 0.2284], ["As", 0.875, 0.125, 0.2284], ["As", 0.625, 0.875, 0.2284], ["As", 0.875, 0.625, 0.2284], ["In", 0.0, 0.25, 0.1827], ["In", 0.25, 0.0, 0.1827], ["In", 0.0, 0.75, 0.1827], ["In", 0.25, 0.5, 0.1827], ["In", 0.5, 0.25, 0.1827], ["In", 0.75, 0.0, 0.1827], ["In", 0.5, 0.75, 0.1827], ["In", 0.75, 0.5, 0.1827], ["As", 0.125, 0.125, 0.137], ["As", 0.375, 0.375, 0.137], ["As", 0.125, 0.625, 0.137], ["As", 0.375, 0.875, 0.137], ["As", 0.625, 0.125, 0.137], ["As", 0.875, 0.375, 0.137], ["As", 0.625, 0.625, 0.137], ["As", 0.875, 0.875, 0.137], ["In", 0.0119, 0.9958, 0.0901], ["In", 0.2473, 0.2554, 0.0883], ["In", 0.9959, 0.5068, 0.0911], ["In", 0.2589, 0.7469, 0.0913], ["In", 0.4948, 0.004, 0.0929], ["In", 0.756, 0.2431, 0.0939], ["In", 0.5027, 0.4924, 0.0916], ["In", 0.7515, 0.7523, 0.0926], ["As", 0.1197, 0.3872, 0.0449], ["As", 0.3958, 0.141, 0.0421], ["As", 0.165, 0.8918, 0.0442], ["As", 0.3678, 0.6087, 0.0454], ["As", 0.636, 0.3688, 0.0503], ["As", 0.8763, 0.1172, 0.0486], ["As", 0.6077, 0.8615, 0.0529], ["As", 0.8797, 0.6417, 0.0432], ["In", 0.9589, 0.2828, 0.0074], ["In", 0.3252, 0.9998, 0.9887], ["In", 0.018, 0.7803, 0.0049], ["In", 0.1777, 0.5713, 0.0033], ["In", 0.5549, 0.237, 0.9941], ["In", 0.7231, 0.0029, 0.0121], ["In", 0.5323, 0.6855, 0.0053], ["In", 0.7574, 0.4928, 0.0022], ["N", 0.9836, 0.4433, 0.7568], ["Si", 0.8774, 0.5407, 0.764], ["N", 0.2558, 0.2492, 0.9205], ["N", 0.4957, 0.8227, 0.7354], ["N", 0.0053, 0.8177, 0.7187], ["Si", 0.1784, 0.9484, 0.7783], ["O", 0.5631, 0.848, 0.5546], ["Si", 0.6108, 0.627, 0.5099], ["Si", 0.6014, 0.7143, 0.7986], ["Si", 0.9583, 0.3277, 0.7842], ["Si", 0.1984, 0.1845, 0.5842], ["O", 0.0729, 0.0041, 0.7558], ["N", 0.7298, 0.772, 0.6056], ["Si", 0.0892, 0.3045, 0.8588], ["Si", 0.2427, 0.728, 0.8098], ["O", 0.8046, 0.3276, 0.6889], ["Si", 0.8747, 0.1501, 0.7981], ["N", 0.0228, 0.494, 0.6803], ["N", 0.7526, 0.2888, 0.6066], ["O", 0.8324, 0.1474, 0.6496], ["O", 0.4209, 0.4535, 0.6597], ["Si", 0.3357, 0.1036, 0.743], ["N", 0.6021, 0.1199, 0.8843], ["Si", 0.4342, 0.7928, 0.8578], ["O", 0.4162, 0.5348, 0.944], ["N", 0.6754, 0.7462, 0.9038], ["N", 0.2966, 0.7938, 0.8515], ["O", 0.8657, 0.3896, 0.9778], ["Si", 0.0472, 0.7369, 0.757], ["Si", 0.9935, 0.8789, 0.8702], ["O", 0.5871, 0.5351, 0.5444], ["O", 0.5025, 0.1448, 0.5132], ["O", 0.937, 0.0029, 0.6107], ["N", 0.6918, 0.1628, 0.7257], ["Si", 0.0514, 0.8088, 0.6689], ["O", 0.0998, 0.474, 0.6059], ["Si", 0.442, 0.6932, 0.7418], ["Si", 0.6945, 0.0805, 0.9256], ["Si", 0.8552, 0.7127, 0.6216], ["Si", 0.6549, 0.8402, 0.9428], ["N", 0.599, 0.3116, 0.67], ["N", 0.3879, 0.4286, 0.8739], ["Si", 0.1327, 0.9224, 0.9341], ["Si", 0.0107, 0.6837, 0.5505], ["O", 0.5204, 0.4695, 0.8107], ["N", 0.6692, 0.1285, 0.9716], ["N", 0.2919, 0.9684, 0.7483], ["O", 0.7722, 0.9022, 0.5407], ["Si", 0.7297, 0.6223, 0.6877], ["N", 0.1194, 0.6343, 0.7368], ["O", 0.9994, 0.0106, 0.866], ["Si", 0.2606, 0.6467, 0.5411], ["O", 0.4497, 0.4371, 0.7349], ["Si", 0.6194, 0.1667, 0.8377], ["N", 0.5254, 0.1788, 0.5992], ["O", 0.7924, 0.4837, 0.7979], ["O", 0.0702, 0.3929, 0.5341], ["O", 0.5379, 0.8645, 0.637], ["O", 0.3662, 0.2253, 0.6514], ["Si", 0.3478, 0.4163, 0.5173], ["Si", 0.9553, 0.4523, 0.5239], ["Si", 0.1447, 0.5588, 0.8668], ["O", 0.2517, 0.6604, 0.4938], ["N", 0.6482, 0.3855, 0.7509], ["N", 0.1546, 0.4223, 0.879], ["Si", 0.7946, 0.3097, 0.5581], ["O", 0.9602, 0.7903, 0.5289], ["N", 0.3283, 0.6874, 0.7726], ["Si", 0.4533, 0.8005, 0.5308], ["Si", 0.857, 0.0189, 0.649], ["Si", 0.9883, 0.1472, 0.5243], ["Si", 0.2829, 0.1343, 0.8279], ["N", 0.592, 0.4992, 0.893], ["O", 0.6297, 0.9599, 0.921], ["Si", 0.5464, 0.4815, 0.7631], ["O", 0.5709, 0.4036, 0.6062], ["Si", 0.6689, 0.8401, 0.6451], ["N", 0.3661, 0.7314, 0.5638], ["N", 0.0317, 0.2116, 0.8933], ["N", 0.1453, 0.7022, 0.5631], ["N", 0.1031, 0.949, 0.6735], ["O", 0.2494, 0.841, 0.9403], ["Si", 0.8894, 0.8976, 0.5178], ["O", 0.9118, 0.417, 0.4793], ["N", 0.3917, 0.8865, 0.4982], ["O", 0.8521, 0.1505, 0.8465], ["Si", 0.0642, 0.4079, 0.6472], ["Si", 0.2389, 0.2222, 0.6678], ["N", 0.1445, 0.9297, 0.5944], ["N", 0.6143, 0.0686, 0.7997], ["Si", 0.6367, 0.8322, 0.7307], ["O", 0.8684, 0.8953, 0.4697], ["O", 0.7079, 0.7078, 0.5264], ["N", 0.3338, 0.1502, 0.572], ["O", 0.3586, 0.8531, 0.6816], ["O", 0.652, 0.5895, 0.4668], ["Si", 0.2746, 0.3424, 0.8798], ["N", 0.1889, 0.0539, 0.931], ["Si", 0.0201, 0.9588, 0.7149], ["O", 0.5007, 0.6973, 0.5045], ["O", 0.9762, 0.8115, 0.8298], ["O", 0.1701, 0.3332, 0.664], ["Si", 0.929, 0.1134, 0.8844], ["N", 0.3297, 0.7891, 0.6005], ["Si", 0.8472, 0.2769, 0.6462], ["N", 0.5582, 0.6254, 0.7599], ["Si", 0.2551, 0.6185, 0.7354], ["O", 0.2026, 0.0295, 0.8167], ["N", 0.8233, 0.2776, 0.7853], ["O", 0.6373, 0.6413, 0.836], ["Si", 0.5728, 0.411, 0.5561], ["Si", 0.5443, 0.4792, 0.9439], ["N", 0.8656, 0.2215, 0.5272], ["Si", 0.8794, 0.9271, 0.9409], ["N", 0.4619, 0.0569, 0.725], ["Si", 0.3716, 0.5677, 0.8997], ["O", 0.0518, 0.1626, 0.4807], ["N", 0.1095, 0.8411, 0.8924], ["N", 0.217, 0.2546, 0.8421], ["Si", 0.6911, 0.8094, 0.5585], ["N", 0.3477, 0.0015, 0.6334], ["Si", 0.395, 0.1291, 0.6188], ["N", 0.4182, 0.0606, 0.9387], ["N", 0.8847, 0.8459, 0.8994], ["O", 0.9284, 0.803, 0.6452], ["O", 0.7389, 0.901, 0.8451], ["Si", 0.9447, 0.6807, 0.8322], ["Si", 0.3123, 0.1194, 0.9132], ["N", 0.2702, 0.502, 0.5479], ["Si", 0.5292, 0.4195, 0.8558], ["O", 0.5347, 0.3499, 0.9496], ["Si", 0.6177, 0.2668, 0.6213], ["Si", 0.4026, 0.8705, 0.6357], ["N", 0.2368, 0.6242, 0.9008], ["Si", 0.4531, 0.1966, 0.5524], ["N", 0.9706, 0.0038, 0.5302], ["N", 0.6189, 0.5614, 0.9743], ["O", 0.5444, 0.812, 0.9658], ["O", 0.9269, 0.6584, 0.5867], ["Si", 0.6872, 0.2978, 0.7113], ["N", 0.8247, 0.0291, 0.779], ["N", 0.6841, 0.7603, 0.6892], ["N", 0.0115, 0.9187, 0.9615], ["Si", 0.5899, 0.0758, 0.7445], ["O", 0.3484, 0.1637, 0.7859], ["N", 0.1471, 0.8113, 0.7861], ["Si", 0.7852, 0.0468, 0.729], ["Si", 0.1835, 0.7874, 0.6029], ["O", 0.9897, 0.5815, 0.5189], ["O", 0.9664, 0.3187, 0.6334], ["N", 0.1441, 0.7368, 0.646], ["N", 0.0795, 0.1408, 0.5636], ["O", 0.4265, 0.4747, 0.4871], ["N", 0.6683, 0.9669, 0.7277], ["Si", 0.1936, 0.998, 0.6377], ["N", 0.3718, 0.1033, 0.8667], ["O", 0.1903, 0.6095, 0.824], ["Si", 0.778, 0.7944, 0.8735], ["O", 0.8594, 0.4278, 0.5562], ["Si", 0.1266, 0.1877, 0.9322], ["O", 0.256, 0.1741, 0.7132], ["O", 0.4987, 0.7862, 0.8158], ["Si", 0.4858, 0.0304, 0.894], ["Si", 0.5518, 0.4395, 0.6569], ["N", 0.1796, 0.1366, 0.6331], ["N", 0.8403, 0.0622, 0.9206], ["N", 0.774, 0.8775, 0.9689], ["Si", 0.0888, 0.5002, 0.7223], ["O", 0.0761, 0.2043, 0.9747], ["N", 0.9448, 0.6559, 0.7824], ["O", 0.7948, 0.5806, 0.7273], ["O", 0.6697, 0.3345, 0.5384], ["O", 0.2806, 0.3104, 0.5046], ["O", 0.9964, 0.1943, 0.7818], ["O", 0.4551, 0.345, 0.5463], ["O", 0.0189, 0.6074, 0.8638], ["N", 0.6283, 0.3079, 0.8337], ["O", 0.8245, 0.6857, 0.8513], ["Si", 0.0365, 0.0075, 0.5773], ["Si", 0.7216, 0.3654, 0.7947], ["Si", 0.1634, 0.4263, 0.5679], ["N", 0.2362, 0.4772, 0.7242], ["N", 0.3719, 0.6281, 0.7044], ["Si", 0.4015, 0.9191, 0.7215], ["Si", 0.5989, 0.6393, 0.883], ["N", 0.6882, 0.8128, 0.7785], ["O", 0.2141, 0.3143, 0.5837], ["O", 0.9976, 0.3551, 0.8298], ["O", 0.6258, 0.5384, 0.6743], ["O", 0.8127, 0.6151, 0.6503], ["Si", 0.3629, 0.4879, 0.7025], ["N", 0.4599, 0.6731, 0.8841], ["Si", 0.2272, 0.7693, 0.8965], ["N", 0.8946, 0.0124, 0.6997], ["O", 0.7386, 0.9556, 0.6458], ["O", 0.4733, 0.9054, 0.878], ["Si", 0.7167, 0.9456, 0.8]]}, "structure_after_r2scan": {"lattice_angstrom": [[12.219, 0.0, 0.0], [0.0, 12.219, 0.0], [0.0, 0.0, 33.435]], "sites_fractional": [["In", 0.9887, 0.9924, 0.4472], ["In", 0.1892, 0.2279, 0.4573], ["In", 0.9938, 0.516, 0.4438], ["In", 0.2892, 0.7717, 0.4588], ["In", 0.448, 0.0093, 0.4724], ["In", 0.8009, 0.2576, 0.4652], ["In", 0.5046, 0.4973, 0.4366], ["In", 0.7355, 0.7557, 0.4479], ["As", 0.1253, 0.3828, 0.4089], ["As", 0.3503, 0.1266, 0.4165], ["As", 0.1342, 0.8682, 0.4145], ["As", 0.3767, 0.6388, 0.4047], ["As", 0.6391, 0.3465, 0.4146], ["As", 0.8684, 0.1273, 0.4074], ["As", 0.6005, 0.8958, 0.4171], ["As", 0.8647, 0.6369, 0.4046], ["In", 0.9998, 0.2519, 0.3633], ["In", 0.2483, 0.9978, 0.3652], ["In", 0.0072, 0.7566, 0.3637], ["In", 0.2557, 0.5061, 0.3629], ["In", 0.4942, 0.2415, 0.3673], ["In", 0.7387, 0.9933, 0.3657], ["In", 0.5081, 0.7604, 0.3636], ["In", 0.7407, 0.4876, 0.3648], ["As", 0.125, 0.125, 0.3198], ["As", 0.375, 0.375, 0.3198], ["As", 0.125, 0.625, 0.3198], ["As", 0.375, 0.875, 0.3198], ["As", 0.625, 0.125, 0.3198], ["As", 0.875, 0.375, 0.3198], ["As", 0.625, 0.625, 0.3198], ["As", 0.875, 0.875, 0.3198], ["In", 0.0, 0.0, 0.2741], ["In", 0.25, 0.25, 0.2741], ["In", 0.0, 0.5, 0.2741], ["In", 0.25, 0.75, 0.2741], ["In", 0.5, 0.0, 0.2741], ["In", 0.75, 0.25, 0.2741], ["In", 0.5, 0.5, 0.2741], ["In", 0.75, 0.75, 0.2741], ["As", 0.125, 0.375, 0.2284], ["As", 0.375, 0.125, 0.2284], ["As", 0.125, 0.875, 0.2284], ["As", 0.375, 0.625, 0.2284], ["As", 0.625, 0.375, 0.2284], ["As", 0.875, 0.125, 0.2284], ["As", 0.625, 0.875, 0.2284], ["As", 0.875, 0.625, 0.2284], ["In", 0.0, 0.25, 0.1827], ["In", 0.25, 0.0, 0.1827], ["In", 0.0, 0.75, 0.1827], ["In", 0.25, 0.5, 0.1827], ["In", 0.5, 0.25, 0.1827], ["In", 0.75, 0.0, 0.1827], ["In", 0.5, 0.75, 0.1827], ["In", 0.75, 0.5, 0.1827], ["As", 0.125, 0.125, 0.137], ["As", 0.375, 0.375, 0.137], ["As", 0.125, 0.625, 0.137], ["As", 0.375, 0.875, 0.137], ["As", 0.625, 0.125, 0.137], ["As", 0.875, 0.375, 0.137], ["As", 0.625, 0.625, 0.137], ["As", 0.875, 0.875, 0.137], ["In", 0.0096, 0.9979, 0.0886], ["In", 0.2477, 0.2538, 0.0874], ["In", 0.9949, 0.5063, 0.0899], ["In", 0.2591, 0.746, 0.0903], ["In", 0.4966, 0.0032, 0.0919], ["In", 0.7576, 0.2402, 0.0928], ["In", 0.5047, 0.4895, 0.0911], ["In", 0.7468, 0.7555, 0.0911], ["As", 0.1161, 0.3814, 0.044], ["As", 0.3929, 0.1372, 0.0416], ["As", 0.1597, 0.8876, 0.0429], ["As", 0.3573, 0.5951, 0.0463], ["As", 0.6348, 0.3633, 0.0489], ["As", 0.8693, 0.11, 0.0458], ["As", 0.5939, 0.8522, 0.0513], ["As", 0.8723, 0.6368, 0.0428], ["In", 0.9546, 0.2769, 0.0057], ["In", 0.3242, 0.987, 0.9897], ["In", 0.0158, 0.7663, 0.0035], ["In", 0.1693, 0.5629, 0.0], ["In", 0.5532, 0.224, 0.9936], ["In", 0.7161, 0.9861, 0.0102], ["In", 0.5116, 0.6601, 0.0001], ["In", 0.7538, 0.488, 0.9995], ["N", 0.9656, 0.4214, 0.7548], ["Si", 0.8609, 0.5194, 0.7631], ["N", 0.242, 0.23, 0.9183], ["N", 0.4793, 0.8018, 0.7336], ["N", 0.9911, 0.7952, 0.7173], ["Si", 0.1611, 0.9264, 0.7772], ["O", 0.5498, 0.8327, 0.5539], ["Si", 0.5983, 0.6136, 0.5092], ["Si", 0.5861, 0.6944, 0.7973], ["Si", 0.941, 0.3062, 0.7823], ["Si", 0.1852, 0.1659, 0.5838], ["O", 0.055, 0.9811, 0.7547], ["N", 0.7137, 0.7519, 0.6047], ["Si", 0.0738, 0.2852, 0.8571], ["Si", 0.2287, 0.7068, 0.8085], ["O", 0.7902, 0.3052, 0.6881], ["Si", 0.8594, 0.128, 0.7963], ["N", 0.0067, 0.4747, 0.6787], ["N", 0.7386, 0.2697, 0.6058], ["O", 0.8168, 0.1264, 0.6478], ["O", 0.4053, 0.4333, 0.6573], ["Si", 0.3184, 0.0817, 0.7419], ["N", 0.5865, 0.0945, 0.8825], ["Si", 0.4209, 0.7732, 0.8567], ["O", 0.4069, 0.5157, 0.9428], ["N", 0.665, 0.7233, 0.9034], ["N", 0.2836, 0.7725, 0.85], ["O", 0.8651, 0.3865, 0.9757], ["Si", 0.0317, 0.7146, 0.756], ["Si", 0.9808, 0.8579, 0.8689], ["O", 0.576, 0.5178, 0.5422], ["O", 0.4906, 0.1313, 0.5129], ["O", 0.9211, 0.9818, 0.609], ["N", 0.6748, 0.1416, 0.724], ["Si", 0.0358, 0.7876, 0.6676], ["O", 0.0828, 0.454, 0.6042], ["Si", 0.4262, 0.6723, 0.7402], ["Si", 0.6814, 0.0579, 0.9237], ["Si", 0.8387, 0.6923, 0.6207], ["Si", 0.6494, 0.8174, 0.943], ["N", 0.5843, 0.2936, 0.669], ["N", 0.3742, 0.4085, 0.8726], ["Si", 0.1226, 0.9038, 0.9322], ["Si", 0.9957, 0.6671, 0.5495], ["O", 0.5031, 0.4491, 0.8089], ["N", 0.6571, 0.1088, 0.9697], ["N", 0.2741, 0.9469, 0.747], ["O", 0.7586, 0.887, 0.5403], ["Si", 0.7142, 0.6026, 0.6867], ["N", 0.104, 0.6112, 0.7363], ["O", 0.9863, 0.9898, 0.8649], ["Si", 0.2458, 0.6294, 0.5399], ["O", 0.4361, 0.4169, 0.7322], ["Si", 0.6023, 0.1454, 0.8363], ["N", 0.5105, 0.1619, 0.5987], ["O", 0.7765, 0.4617, 0.7969], ["O", 0.0574, 0.3727, 0.5325], ["O", 0.522, 0.8448, 0.6361], ["O", 0.3496, 0.2046, 0.6511], ["Si", 0.3358, 0.3997, 0.5168], ["Si", 0.9422, 0.4329, 0.5237], ["Si", 0.1319, 0.5394, 0.8658], ["O", 0.2365, 0.6432, 0.4922], ["N", 0.6326, 0.3645, 0.7497], ["N", 0.14, 0.4027, 0.8768], ["Si", 0.7813, 0.2909, 0.5576], ["O", 0.9437, 0.771, 0.5262], ["N", 0.3123, 0.6668, 0.7707], ["Si", 0.4393, 0.7845, 0.5309], ["Si", 0.8413, 0.9978, 0.6475], ["Si", 0.9759, 0.1307, 0.5243], ["Si", 0.2655, 0.1149, 0.8261], ["N", 0.5786, 0.4787, 0.8907], ["O", 0.6297, 0.9341, 0.9202], ["Si", 0.5312, 0.4611, 0.7615], ["O", 0.5593, 0.3871, 0.605], ["Si", 0.6526, 0.8206, 0.6444], ["N", 0.3508, 0.7138, 0.5623], ["N", 0.0167, 0.1928, 0.8918], ["N", 0.1298, 0.6846, 0.5617], ["N", 0.0856, 0.9292, 0.672], ["O", 0.238, 0.8213, 0.9385], ["Si", 0.8754, 0.8816, 0.5171], ["O", 0.8997, 0.4029, 0.4784], ["N", 0.3794, 0.8729, 0.4985], ["O", 0.8395, 0.128, 0.8448], ["Si", 0.0477, 0.3883, 0.6459], ["Si", 0.222, 0.2017, 0.6673], ["N", 0.1306, 0.9106, 0.5932], ["N", 0.5985, 0.0475, 0.7982], ["Si", 0.6203, 0.8123, 0.7295], ["O", 0.8536, 0.8833, 0.4689], ["O", 0.6956, 0.694, 0.5254], ["N", 0.3203, 0.1314, 0.5714], ["O", 0.3406, 0.8336, 0.6806], ["O", 0.6398, 0.5811, 0.4654], ["Si", 0.2597, 0.323, 0.8779], ["N", 0.1737, 0.0361, 0.9289], ["Si", 0.0032, 0.9364, 0.7137], ["O", 0.4872, 0.6821, 0.504], ["O", 0.9608, 0.7909, 0.8286], ["O", 0.1532, 0.3123, 0.6626], ["Si", 0.9158, 0.0928, 0.883], ["N", 0.3154, 0.7683, 0.6], ["Si", 0.8329, 0.256, 0.6454], ["N", 0.5428, 0.6053, 0.7584], ["Si", 0.2394, 0.5962, 0.734], ["O", 0.1862, 0.0097, 0.815], ["N", 0.8063, 0.2555, 0.7841], ["O", 0.6232, 0.6226, 0.8346], ["Si", 0.5614, 0.3944, 0.5552], ["Si", 0.5352, 0.4587, 0.9415], ["N", 0.8532, 0.2053, 0.5258], ["Si", 0.8693, 0.9067, 0.9398], ["N", 0.4442, 0.0357, 0.724], ["Si", 0.3601, 0.5478, 0.8983], ["O", 0.0412, 0.147, 0.4808], ["N", 0.098, 0.8221, 0.8905], ["N", 0.2012, 0.2351, 0.8402], ["Si", 0.6775, 0.7941, 0.5583], ["N", 0.3324, 0.9814, 0.6321], ["Si", 0.3807, 0.1093, 0.6185], ["N", 0.4032, 0.0409, 0.9363], ["N", 0.8729, 0.8248, 0.8984], ["O", 0.9118, 0.7824, 0.6441], ["O", 0.7254, 0.8784, 0.8438], ["Si", 0.9306, 0.6599, 0.8312], ["Si", 0.2957, 0.1, 0.9118], ["N", 0.255, 0.4844, 0.5466], ["Si", 0.5144, 0.3991, 0.8539], ["O", 0.5248, 0.3302, 0.9479], ["Si", 0.6041, 0.2489, 0.6207], ["Si", 0.3863, 0.8499, 0.635], ["N", 0.2246, 0.6039, 0.8999], ["Si", 0.4392, 0.1801, 0.5524], ["N", 0.9579, 0.9867, 0.5292], ["N", 0.6096, 0.5419, 0.9715], ["O", 0.5367, 0.7934, 0.9657], ["O", 0.9097, 0.6409, 0.5847], ["Si", 0.6722, 0.2769, 0.7105], ["N", 0.8079, 0.0072, 0.7773], ["N", 0.6694, 0.7403, 0.688], ["N", 0.0022, 0.8995, 0.9598], ["Si", 0.5732, 0.0545, 0.7431], ["O", 0.3324, 0.143, 0.7844], ["N", 0.1315, 0.7893, 0.7851], ["Si", 0.7677, 0.0251, 0.7273], ["Si", 0.1699, 0.7677, 0.6023], ["O", 0.978, 0.5626, 0.5178], ["O", 0.9513, 0.2977, 0.6317], ["N", 0.1293, 0.7169, 0.645], ["N", 0.0661, 0.1224, 0.5632], ["O", 0.4125, 0.4592, 0.4861], ["N", 0.6503, 0.9466, 0.725], ["Si", 0.1783, 0.9779, 0.637], ["N", 0.355, 0.0838, 0.8647], ["O", 0.1783, 0.5879, 0.823], ["Si", 0.7657, 0.7733, 0.8727], ["O", 0.8465, 0.4092, 0.5556], ["Si", 0.1126, 0.1696, 0.9303], ["O", 0.2373, 0.1526, 0.7124], ["O", 0.4837, 0.7668, 0.8143], ["Si", 0.4645, 0.0138, 0.8903], ["Si", 0.5363, 0.4207, 0.6562], ["N", 0.1643, 0.1166, 0.6321], ["N", 0.8285, 0.0413, 0.9192], ["N", 0.7683, 0.8545, 0.9696], ["Si", 0.0724, 0.4782, 0.7209], ["O", 0.0677, 0.1931, 0.9734], ["N", 0.9291, 0.6341, 0.7814], ["O", 0.7786, 0.5602, 0.7262], ["O", 0.6573, 0.317, 0.5374], ["O", 0.2716, 0.2919, 0.5041], ["O", 0.9794, 0.1733, 0.7787], ["O", 0.4429, 0.3295, 0.5456], ["O", 0.0066, 0.5885, 0.8628], ["N", 0.6114, 0.2868, 0.8324], ["O", 0.8109, 0.664, 0.8504], ["Si", 0.0229, 0.9891, 0.5769], ["Si", 0.7054, 0.3439, 0.7937], ["Si", 0.1495, 0.4072, 0.5669], ["N", 0.2204, 0.4555, 0.7216], ["N", 0.3557, 0.6067, 0.7028], ["Si", 0.3847, 0.8982, 0.7206], ["Si", 0.587, 0.6193, 0.8818], ["N", 0.6721, 0.7935, 0.7769], ["O", 0.2015, 0.2958, 0.5826], ["O", 0.9826, 0.3329, 0.8275], ["O", 0.6093, 0.5202, 0.6732], ["O", 0.7967, 0.5941, 0.649], ["Si", 0.3473, 0.4673, 0.7004], ["N", 0.4478, 0.6539, 0.8832], ["Si", 0.2147, 0.7495, 0.8952], ["N", 0.8779, 0.9904, 0.6981], ["O", 0.7222, 0.9363, 0.6437], ["O", 0.4608, 0.8861, 0.8769], ["Si", 0.7013, 0.9245, 0.7992]]}, "definitions": "The barrier for holes is the channel's valence edge less the insulator's, and that for electrons is the insulator's conduction edge less the channel's. By our own rule, the glass's valence edge passes over one filled level for every 20 anions, which in oxides usually puts it 0.2 to 0.7 eV under the highest, and with nitrogen can put it further. Its conduction edge passes over up to as many empty levels that are spread over fewer than ten atoms.", "run_times": ["r²SCAN and HSE06 on the channel's crystal in our DFT code (8 atoms): 52 s on 16 vCPUs (AMD EPYC).", "melt, quench and vibrations of the glass with PET-MAD, 6 runs (125 atoms): 1,807 to 3,124 s each on 4 vCPUs (AMD EPYC).", "r²SCAN relaxation of the glass in our DFT code, 5 runs (125 atoms): 89 to 434 s each on 16 vCPUs (AMD EPYC).", "levels of the glass in our DFT code, once with HSE06 and twice with dielectric-dependent PBE0, 5 runs (125 atoms): 281 to 481 s each on 16 vCPUs (AMD EPYC, Intel Xeon).", "r²SCAN relaxation of the glass in our DFT code, with no result: 279 s on 16 vCPUs (AMD EPYC).", "melt and quench of the insulator on the channel with PET-MAD, 10 runs (285 atoms): 1,287 to 1,804 s each on 16 vCPUs (AMD EPYC).", "r²SCAN relaxation of the stack in our DFT code, 10 runs (285 atoms): 273 to 1,124 s each on 16 vCPUs (AMD EPYC, Intel Xeon)."]}